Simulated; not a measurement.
{"formula": "Ba3InP", "space_group": "C2/m", "property": "electric field gradients and quadrupole couplings", "method": {"name": "r²SCAN+rVV10", "program": "dft", "known_error": "In our tests on 74 crystals, none a known magnet or with a U, 83 quadrupole couplings lay typically 10% from the measured ones, but small ones can be far off, and in four salts with nearly degenerate d orbitals Fe's Mössbauer splittings were mostly 1.6 to 3 times too large."}, "notes": ["The gradients are for atoms at rest. Vzz is the tensor's principal value of largest size. A coupling is the size of eQVzz/h, for the isotope's tabulated quadrupole moment Q (Stone, IAEA, INDC(NDS)-0833, 2021). A site's number counts its element's sites in the structure's order.", "Spin–orbit coupling is left out, which can move the gradients at and beside In. In our tests it moved some heavy elements' by next to nothing, and Bi's in Bi₂Se₃ by over half.", "The gradients are those of the magnetic state, whose order, uneven filling of the orbitals or slight distortion can give a site a gradient or an asymmetry that the structure's symmetry forbids. Where it makes a site's atoms differ, the largest is given. An NQR line leaves out the hyperfine field of that order, which would split it."], "caution": "Some of these results are doubtful; see the notes after them.", "values": {"sites": {"Ba1": {"Vzz_1e21_V_per_m2": 5.53, "asymmetry": 0.98, "isotope": "137Ba", "quadrupole_coupling_size_MHz": 31.6, "highest_NQR_line_MHz": 18.1}, "Ba2": {"Vzz_1e21_V_per_m2": -11.6, "asymmetry": 0.6, "isotope": "137Ba", "quadrupole_coupling_size_MHz": 66.0, "highest_NQR_line_MHz": 35.0}, "Ba3": {"Vzz_1e21_V_per_m2": 18.7, "asymmetry": 0.5, "isotope": "137Ba", "quadrupole_coupling_size_MHz": 107, "highest_NQR_line_MHz": 55.5}, "In": {"Vzz_1e21_V_per_m2": 5.26, "asymmetry": 0.29, "Vzz_axis": "along b", "isotope": "115In", "quadrupole_coupling_size_MHz": 98.1, "highest_NQR_line_MHz": 16.2}, "P": {"Vzz_1e21_V_per_m2": -0.84, "asymmetry": 0.6}}}, "structure": {"cell": {"a": 14.352, "b": 6.311, "c": 9.628, "beta": 108.86}, "sites": [["Ba", "4i", 0.0853, 0, 0.2344], ["Ba", "4i", 0.1881, 0, 0.6555], ["Ba", "4i", 0.3679, 0, 0.1104], ["In", "4i", 0.4085, 0, 0.534], ["P", "4i", 0.1388, 0, 0.9512]], "relaxed_in": "r²SCAN+rVV10", "starting_structure": "a calculated one from the Alexandria database"}, "ground_state": {"method": "r²SCAN+rVV10", "program": "dft", "energy_above_hull_meV_per_atom": 65, "magnetic_order": "ferromagnetic", "kind_of_order_is_decided_in_this_method": false}, "notes_on_the_results": {"notes": ["By Löwdin's projections, In's p orbital along the axis of Vzz holds 0.75 electrons, and the two across it 0.81 each on average. These counts move charge from anions to cations, so they compare only between sites with like neighbours, and to about 0.03 electron. In our tests an imbalance of under 0.2 electron followed the gradient poorly.", "At Ba1, Ba2, Ba3 and P, a coarser mesh of k-points may change the gradient by up to a quarter, or by 0.04 × 10²¹ V/m² where it is small.", "Where the asymmetry is near 1, Vzz's sign and axis say little.", "The remaining notes are on the crystal's structure and ground state.", "The magnetic order is undecided, since no order with opposed spins was tried. DFT often gives a metal weak moments that the real one lacks, so this one's may not be real."]}, "run_times": {"this_property": ["r²SCAN+rVV10 single point with electric field gradients, 2 runs (10 atoms, spin-polarised): 82 s (480 k-points) and 2.7 min (972 k-points) on 16 vCPUs (AMD EPYC).", "r²SCAN+rVV10 single point (10 atoms, 240 k-points, spin-polarised): 71 s on 16 vCPUs (AMD EPYC).", "Together these used 84 vCPU-minutes."]}}